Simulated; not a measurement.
{"formula": "TiFePt6", "space_group": "P4/mmm", "property": "magnetic moments under pressure", "method": {"name": "r²SCAN, from cells of slightly less and more volume with the shape and atoms relaxed, at 0 K", "program": "dft", "known_error": "In our tests of r²SCAN on three strongly magnetic metals, the net moment's fall with pressure was within 12% of the measured one in two of them, but three times too small in YFe₂, and in 29 crystals whose d ln m/d ln V was 1 or more, another meta-GGA found no magnetic order in half, and typically differed by a factor of two in the rest."}, "notes": ["The values leave out spin–orbit coupling.", "The remaining notes are on the crystal's structure and ground state.", "r²SCAN can give a metal moments that are too large, or that the real one lacks, and can choose the wrong order."], "structure": {"cell": {"a": 3.9, "c": 7.81}, "sites": [["Ti", "1a", 0, 0, 0], ["Fe", "1b", 0, 0, 0.5], ["Pt", "1c", 0.5, 0.5, 0], ["Pt", "1d", 0.5, 0.5, 0.5], ["Pt", "4i", 0, 0.5, 0.2487]], "relaxed_in": "r²SCAN", "starting_structure": "a calculated one from the Alexandria database"}, "values": {"log_moment_slope_with_log_volume": 0.25, "hydrostatic_bulk_modulus_GPa": 254}, "ground_state": {"method": "r²SCAN", "program": "dft", "energy_above_hull_meV_per_atom": 0, "magnetic_order": "antiferromagnetic"}, "notes_on_the_results": {"notes": ["With 2% less and more volume (steps of 0.02 in ln V), and the shape and atoms relaxed, in the same magnetic order, the pressure changes by +5.34 and −4.82 GPa, which is a bulk modulus of 254 GPa. Each 1% of volume changes a by 0.33% and c by 0.33%.", "The integral of the spin density's size, which is 0.52 μB per atom, changes by −0.52% when squeezed and by +0.48% when stretched, so d ln m/d ln V is 0.25."]}, "run_times": {"this_property": ["r²SCAN relaxation in a fixed cell, 6 runs (16 atoms, 400 k-points, spin-polarised): from 31 s to 50 s (both of those: 3 steps) on 16 vCPUs (AMD EPYC), summing to 4.2 min."]}}